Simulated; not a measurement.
{"formula": "CaZnSi2N4", "space_group": "I-4", "property": "elastic stiffness", "method": {"name": "r²SCAN, from the stresses under strains of about 1% with the atoms relaxed, at 0 K", "program": "dft", "known_error": "In our tests of r²SCAN on semiconductors and insulators without moments, the bulk modulus was typically 6% from the measured one (167 crystals), and the shear modulus 4%, mostly too high (57)."}, "notes": ["The constants are the independent ones, in Voigt's notation, with x along a and y in the plane of a and b.", "The first three moduli are a polycrystal's, as Hill's means of Reuss's and Voigt's bounds, and they give the sound speeds and the Debye temperature. The hydrostatic bulk modulus is a single crystal's, in the limit of zero pressure. The minimum conductivity is Cahill's estimate of what vibrations alone would carry in the same solid fully disordered, at high temperature, and isn't the crystal's.", "An elastically stable crystal can still have unstable vibrations.", "The remaining notes are on the crystal's structure and ground state.", "The gap in r²SCAN is typically 20 to 30% too narrow, by our tests."], "caution": "Some of these results are doubtful; see the notes after them.", "structure": {"cell": {"a": 4.848, "c": 7.637}, "sites": [["Ca", "2a", 0, 0, 0], ["Zn", "2c", 0, 0.5, 0.25], ["Si", "2b", 0, 0, 0.5], ["Si", "2d", 0, 0.5, 0.75], ["N", "8g", 0.168, 0.2344, 0.6351]], "relaxed_in": "r²SCAN", "starting_structure": "a calculated one from the Open Quantum Materials Database"}, "values": {"bulk_modulus_GPa": 168, "shear_modulus_GPa": 81.4, "young_modulus_GPa": 210, "poisson_ratio": 0.29, "elastically_stable": true, "elastic_constants_GPa": {"C11": 327, "C12": 98.3, "C13": 146, "C33": 162, "C44": 134, "C66": 77.2, "C16": 3.3}, "density_g_per_cm3": 4.03, "hydrostatic_bulk_modulus_GPa": 159, "bulk_modulus_bounds_GPa": [159, 177], "shear_modulus_bounds_GPa": [65.2, 97.5], "universal_anisotropy_index": 2.6, "bulk_over_shear_modulus": 2.07, "young_moduli_along_x_y_z_GPa": [191, 191, 62.6], "linear_compressibilities_along_x_y_z_per_TPa": [0.62, 0.62, 5.05], "longitudinal_sound_speed_km_per_s": 8.29, "transverse_sound_speed_km_per_s": 4.49, "mean_sound_speed_km_per_s": 5.02, "debye_temperature_K": 667, "minimum_lattice_thermal_conductivity_W_per_m_K": 1.9}, "ground_state": {"method": "r²SCAN", "program": "dft", "energy_above_hull_meV_per_atom": 89, "magnetic_order": "none"}, "notes_on_the_results": {"notes": ["The crystal is so anisotropic that its polycrystal's shear modulus, and what follows from that, is only a rough guide."]}, "run_times": {"this_property": ["r²SCAN relaxation in a fixed cell for the elastic constants, 4 runs (8 atoms, 6×6×6 k-mesh): from 8 s (4 steps) to 13 s (5 steps) on 16 vCPUs (AMD EPYC), summing to 42 s.", "r²SCAN relaxation in a fixed cell for the elastic constants (8 atoms, 6×6×6 k-mesh, 1 step): 12 s on 4 vCPUs (AMD EPYC).", "Together these used 12 vCPU-minutes."]}}